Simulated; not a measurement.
{"formula": "Cs3GdSb2O6", "space_group": "P-3m1", "property": "lattice thermal conductivity", "of": {"temperature_K": 300}, "method": {"name": "the phonons' Boltzmann equation with three-phonon, four-phonon and isotope scattering but none by spins, and wave-like tunnelling between branches, on forces from r²SCAN", "program": "The DFT code, phono3py 4.13 and FourPhonon 1.3, with our own scripts for the force constants", "known_error": "In our test of r²SCAN near 300 K on 44 crystals that are bonded in three dimensions, it lay typically 13% above single crystals' measured values and 50% above polycrystals', and one in ten was off by a factor of 2. None of those was a metal or a magnet, or held hydrogen."}, "notes": ["The crystal is taken as perfectly ordered, and any mixing of its elements on one kind of site, as in a solid solution, would usually lower the conductivity, and greatly if their masses differ widely.", "The conductivity is a mean over directions, for the perfect lattice as it is at 0 K, whether or not that survives to this temperature.", "The force constants were fitted to the forces in 90 randomly displaced supercells, with Born charges found by perturbation theory with PBEsol, on the crystal as relaxed in that.", "The forces are those of the ferromagnetic state that was calculated, at 0 K. Heat that the spins carry is left out, and so is their scattering of phonons. That scattering would lower the lattice's part, above all where the spins are disordered. In our test at 300 K, MnF₂, MnO and MnTe, and NiO and Fe₂O₃ with a U, came out at 0.7 to 1.4 times their measured conductivities, but Cr₂O₃ at 3.4 times.", "The strongest bonds set the cubic forces' share, which says little of a loosely held atom.", "The carriers' medians are weighted by the heat that each mode carries, and that of the free path needn't be the product of the other two. These medians follow whichever modes still carry the heat, so more scattering can raise them.", "The carriers' speed along a direction is only its part that way, and the figures that name no direction are of the mean.", "Branches are counted from the lowest at each wavevector.", "The phonons' mesh has 847 wavevectors, and a listed mode's share of the heat is that of all its equivalent wavevectors together. The modes nearest Γ also stand for the longer waves that the mesh misses, so their shares, and those of the lowest frequencies, depend on the mesh.", "Tunnelling between branches is in the conductivity, and is left out of the shares of the heat and of the medians.", "An element's sites are numbered in the order in which the structure lists them.", "The heat capacity and the diffusivity too are the vibrations' alone.", "Wavevectors q are in the reciprocal axes of the conventional cell.", "The values leave out spin–orbit coupling.", "The remaining notes are on the crystal's structure and ground state.", "The gap in r²SCAN is typically 20 to 30% too narrow, by our tests.", "r²SCAN can choose the wrong magnetic order, or give one to a crystal that really has none."], "caution": "The crystal's structure or ground state is in some doubt; see the notes after the results.", "structure": {"cell": {"a": 6.294, "c": 7.9}, "sites": [["Cs", "1a", 0, 0, 0], ["Cs", "2d", "1/3", "2/3", 0.3267], ["Gd", "1b", 0, 0, 0.5], ["Sb", "2d", "1/3", "2/3", 0.7822], ["O", "6i", 0.1749, 0.8251, 0.6692]], "relaxed_in": "r²SCAN", "starting_structure": "a guess, made by putting other elements into another crystal's structure, and relaxing or resizing it with learned potentials"}, "values": {"conductivity_W_per_m_K": 2.2, "conductivity_by_axis_W_per_m_K": {"a": 2.8, "b": 2.8, "c": 1.0}, "isotopically_pure_conductivity_W_per_m_K": 2.2, "conductivity_in_100_nm_grains_W_per_m_K": 1.5, "conductivity_by_axis_within_one_100_nm_grain_W_per_m_K": {"a": 1.9, "b": 1.9, "c": 0.78}, "frequency_below_which_heat_is_carried_in_100_nm_grains_cm-1": {"50%": 42, "90%": 184}, "percent_of_heat_by_the_lowest_three_branches_in_100_nm_grains": 68, "lattice_thermal_diffusivity_mm2_per_s": 1.4, "isochoric_heat_capacity_MJ_per_m3_K": 1.59, "heat_carriers": {"median_free_path_nm": 35, "median_speed_km_per_s": 2.1, "median_lifetime_ps": 18, "percent_of_heat_capacity_that_carries_half_the_heat": 0.87}, "heat_carriers_along_the_best_direction": {"median_speed_km_per_s": 1.7, "median_lifetime_ps": 18, "percent_of_heat_capacity_that_carries_half_the_heat": 0.51}, "heat_carriers_along_the_worst_direction": {"median_speed_km_per_s": 1.2, "median_lifetime_ps": 17, "percent_of_heat_capacity_that_carries_half_the_heat": 0.56}, "frequency_below_which_heat_is_carried_cm-1": {"50%": 35, "90%": 100}, "percent_of_heat_by_frequency_cm-1": {"0 to 25": 24, "25 to 50": 51, "50 to 75": 10, "75 to 100": 5, "100 to 125": 1, "125 to 150": 1, "150 to 175": 1, "175 to 200": 2, "200 to 225": 1, "over 225": 5}, "percent_of_heat_by_branch": {"1": 23, "2": 25, "3": 29, "4": 3, "5": 3, "6": 1, "7 to 36": 16}, "modes_that_carry_the_most_heat": [{"branch": 3, "at": "q = (1/11, 0, 0)", "equivalent_wavevectors": 6, "frequency_cm-1": 25, "speed_km_per_s": 4.3, "lifetime_ps": 46, "percent_of_heat": 7.4}, {"branch": 3, "at": "q = (1/11, 0, 1/7)", "equivalent_wavevectors": 6, "frequency_cm-1": 28, "speed_km_per_s": 3.9, "lifetime_ps": 34, "percent_of_heat": 4.2}, {"branch": 3, "at": "q = (0, 1/11, 1/7)", "equivalent_wavevectors": 6, "frequency_cm-1": 27, "speed_km_per_s": 3.8, "lifetime_ps": 32, "percent_of_heat": 3.9}, {"branch": 2, "at": "q = (1/11, 0, 0)", "equivalent_wavevectors": 6, "frequency_cm-1": 15, "speed_km_per_s": 2.6, "lifetime_ps": 61, "percent_of_heat": 3.7}, {"branch": 3, "at": "q = (1/11, 1/11, 1/7)", "equivalent_wavevectors": 12, "frequency_cm-1": 42, "speed_km_per_s": 3.4, "lifetime_ps": 18, "percent_of_heat": 2.8}, {"branch": 2, "at": "q = (1/11, 1/11, 1/7)", "equivalent_wavevectors": 12, "frequency_cm-1": 27, "speed_km_per_s": 2.4, "lifetime_ps": 28, "percent_of_heat": 2.1}, {"branch": 1, "at": "q = (1/11, 0, 1/7)", "equivalent_wavevectors": 6, "frequency_cm-1": 17, "speed_km_per_s": 2.3, "lifetime_ps": 45, "percent_of_heat": 2.0}, {"branch": 3, "at": "q = (1/11, 1/11, 0)", "equivalent_wavevectors": 6, "frequency_cm-1": 41, "speed_km_per_s": 3.5, "lifetime_ps": 22, "percent_of_heat": 1.9}], "heat_capacity_weighted_anharmonic_linewidth_percent_of_frequency": 2.4, "cubic_forces_at_classical_thermal_displacements_percent_of_harmonic": 21, "four_phonon_percent_of_heat_carrying_phonons_scattering": 11, "tunnelling_percent_of_conductivity": 6}, "ground_state": {"method": "r²SCAN", "program": "dft", "energy_above_hull_meV_per_atom": 0, "magnetic_order": "ferromagnetic", "kind_of_order_is_decided_in_this_method": false}, "notes_on_the_results": {"notes": ["The conductivity would be 12% higher without four-phonon scattering, and unchanged in the relaxation-time approximation.", "Our own correction for the longest sound waves, which phono3py's mesh samples poorly, gives 11% of the conductivity.", "The grains' walls are taken to scatter every phonon. The conductivity in grains includes 0.13 W/(m K) of tunnelling, which was calculated again with the walls' scattering added to the modes' widths. The values by axis within one grain include tunnelling.", "Tunnelling isn't calculated again for the mean values without four-phonon scattering and with one isotope of each element, but is held at 0.13 W/(m K).", "By the fitted force constants, the lowest optical mode at Γ is 56 cm⁻¹, moving the atoms mostly perpendicular to c, with 91% of its kinetic energy on Cs (84% on Cs1); and the lowest mode of the waves that double the cell, at A, is 23 cm⁻¹, moving the atoms mostly perpendicular to c, with 36% of its kinetic energy on Cs (36% on Cs2), 29% on Sb, 23% on Gd and 12% on O. Under 40 cm⁻¹ the fit can be off by tens of cm⁻¹, and can hide a weak instability. A mode can be low because its atoms are heavy, so these shares needn't show which atom is held most loosely.", "A separate calculation of its harmonic spectrum, by frozen waves, found no imaginary mode at its own wavevectors.", "The remaining notes are on the crystal's structure and ground state.", "The magnetic order is undecided, since the lowest states are too close to rank with confidence.", "The gap depends on the order: in r²SCAN and on the same k-points, another state, with opposed spins and no net moment, has a gap that is 0.10 eV wider."]}, "run_times": {"this_property": ["Drawing of randomly displaced supercells: 1 s on 4 vCPUs (AMD EPYC).", "r²SCAN single point, 82 runs (spin-polarised): from 9 s (48 atoms, 4 k-points) to 72 s (60 atoms, 2×2×2 k-mesh) on 16 vCPUs, summing to 34 min.", "r²SCAN single point, 12 runs (36 atoms, 4 k-points, spin-polarised): 69 to 80 s each on 4 vCPUs (Intel Xeon), summing to 14 min.", "PBEsol single point, 2 runs (12 atoms, spin-polarised): 14 s (36 k-points) and 29 s (144 k-points) on 4 vCPUs (Intel Xeon).", "PBEsol relaxation (12 atoms, 36 k-points, spin-polarised, 6 steps): 24 s on 4 vCPUs (Intel Xeon).", "PBEsol single point with band energies (12 atoms, 144 k-points, bands at 52 k-points, spin-polarised): 19 s on 16 vCPUs (Intel Xeon).", "PBEsol single point with band energies (12 atoms, 144 k-points, bands at 20 k-points, spin-polarised): 43 s on 4 vCPUs (Intel Xeon).", "PBEsol DFPT permittivity and Born charges with their ground state (12 atoms, 72 k-points, further k-points of its own for the field's response, spin-polarised): 29 s on 16 vCPUs (AMD EPYC).", "phono3py and FourPhonon, phonon Boltzmann transport with three-phonon scattering and randomly sampled four-phonon processes, after a fit of force constants to given forces (12 atoms, 847 three-phonon q-points): 6.0 min on 16 vCPUs (AMD EPYC).", "Together these used 12 vCPU-hours."]}}